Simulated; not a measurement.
{"series": "AlN with 8 La on cation sites, in a cell of 48 formula units, stress-free", "what_changes": "the dopants' arrangement", "about": "These values are gathered from the members' own records, and the series may have further members that aren't given here. A pair of members is compared in the methods that have both. The methods disagree on it if two put it in opposite orders, each by more than any stated margin, and it's otherwise too close to tell if one is within that margin. Signs are counted likewise. A percentage is null where the mean size is within the margin. Agreement between methods doesn't show that they're right.", "quantities": [{"quantity": "the wurtzite phase's gap, in eV", "methods_and_checks": ["DFT, from structures that the learned potential PET-MAD proposed. Each semilocal functional has its own relaxations, and any other method is a single point on those of r²SCAN+rVV10. The gap counts a defect's level. The nearest checks against measurements follow. The HSE06 gap, against AlScN, AlBN, AlYN and ZnMgO films: 12% off on 13 values (mark 10%); the changes are 39% off; 7 of 8 go the right way. This missed our marks."], "members": [{"member": "in quasi-random arrangement 1", "r²SCAN+rVV10": 2.82, "r²SCAN": 2.84, "PBEsol": 2.26, "LDA": 2.36, "HSE06": 3.62}, {"member": "in quasi-random arrangement 2", "r²SCAN+rVV10": 2.77, "r²SCAN": 2.8, "PBEsol": 2.26, "LDA": 2.34, "HSE06": 3.57}, {"member": "in quasi-random arrangement 3", "r²SCAN+rVV10": 2.66, "r²SCAN": 2.68, "PBEsol": 2.12, "LDA": 2.21, "HSE06": 3.46}, {"member": "in quasi-random arrangement 4", "r²SCAN+rVV10": 2.7, "r²SCAN": 2.73, "PBEsol": 2.17, "LDA": 2.24, "HSE06": 3.51}, {"member": "filling adjacent basal planes in turn", "r²SCAN+rVV10": 1.94, "r²SCAN": 1.98, "PBEsol": 1.52, "LDA": 1.52, "HSE06": 2.7}, {"member": "confined to every second basal plane", "r²SCAN+rVV10": 2.41, "r²SCAN": 2.44, "PBEsol": 1.98, "LDA": 2.0, "HSE06": 3.19}, {"member": "filling whole columns along c", "r²SCAN+rVV10": 2.95, "r²SCAN": 2.97, "PBEsol": 2.49, "LDA": 2.54, "HSE06": 3.73}], "agreement": {"margin": 0.03, "all methods": {"on_each_member's_sign": {"agree": 7, "disagree": 0}, "on_each_pair's_order": {"agree": 19, "disagree": 0, "too_close_to_tell": 2}}, "r²SCAN against r²SCAN+rVV10": {"on_each_member's_sign": {"agree": 7, "disagree": 0}, "on_each_pair's_order": {"agree": 21, "disagree": 0}, "mean_difference": 0.0271, "mean_absolute_difference_as_percent_of_the_mean_size": 1.0, "mean_absolute_difference_in_changes_between_members_as_percent_of_their_mean_size": 2.3}, "PBEsol against r²SCAN+rVV10": {"on_each_member's_sign": {"agree": 7, "disagree": 0}, "on_each_pair's_order": {"agree": 20, "disagree": 0, "too_close_to_tell": 1}, "mean_difference": -0.493, "mean_absolute_difference_as_percent_of_the_mean_size": 18.9, "mean_absolute_difference_in_changes_between_members_as_percent_of_their_mean_size": 17.9}, "LDA against r²SCAN+rVV10": {"on_each_member's_sign": {"agree": 7, "disagree": 0}, "on_each_pair's_order": {"agree": 19, "disagree": 0, "too_close_to_tell": 2}, "mean_difference": -0.434, "mean_absolute_difference_as_percent_of_the_mean_size": 16.7, "mean_absolute_difference_in_changes_between_members_as_percent_of_their_mean_size": 7.1}, "HSE06 against r²SCAN+rVV10": {"on_each_member's_sign": {"agree": 7, "disagree": 0}, "on_each_pair's_order": {"agree": 21, "disagree": 0}, "mean_difference": 0.79, "mean_absolute_difference_as_percent_of_the_mean_size": 30.3, "mean_absolute_difference_in_changes_between_members_as_percent_of_their_mean_size": 5.3}}}, {"quantity": "the barrier to uniform reversal by the layered hexagonal structure, in meV per formula unit", "methods_and_checks": ["DFT, from structures that the learned potential PET-MAD proposed. Each semilocal functional has its own relaxations, and any other method is a single point on those of r²SCAN+rVV10. A barrier is its top over the starting state, so it leaves out the larger climb from any lower structure on the way. Barriers have no measured values. The nearest checks against measurements follow, for r²SCAN+rVV10. The steepest slope of a uniform reversal's energy against its polarisation, in stress-free cells, against alloy films' coercive fields: 4.0 times as large on 9 values (mark 50%). This missed our marks. In clamped AlScN it's 6 times. Films switch by nuclei and moving walls. That slope's relative changes, against those of coercive fields: the changes are 39% off; 12 of 14 go the right way. This met our marks."], "members": [{"member": "in quasi-random arrangement 1", "r²SCAN+rVV10": 332.1, "r²SCAN": 337.3, "PBEsol": 277.6, "LDA": 284.0, "HSE06": 324.7}, {"member": "in quasi-random arrangement 2", "r²SCAN+rVV10": 301.4, "r²SCAN": 306.7, "PBEsol": 250.5, "LDA": 255.0, "HSE06": 294.3}, {"member": "in quasi-random arrangement 3", "r²SCAN+rVV10": 280.6, "r²SCAN": 286.8, "PBEsol": 231.9, "LDA": 234.2, "HSE06": 275.9}, {"member": "in quasi-random arrangement 4", "r²SCAN+rVV10": 269.3, "r²SCAN": 273.8, "PBEsol": 226.2, "LDA": 230.0, "HSE06": 264.1}, {"member": "filling adjacent basal planes in turn", "r²SCAN+rVV10": 388.8, "r²SCAN": 391.6, "PBEsol": 332.3, "LDA": 344.4, "HSE06": 373.3}, {"member": "confined to every second basal plane", "r²SCAN+rVV10": 317.1, "r²SCAN": 314.2, "PBEsol": 267.6, "LDA": 275.1, "HSE06": 298.8}, {"member": "filling whole columns along c", "r²SCAN+rVV10": 348.7, "r²SCAN": 357.3, "PBEsol": 293.6, "LDA": 295.0, "HSE06": 348.2}], "agreement": {"margin": 2.0, "all methods": {"on_each_member's_sign": {"agree": 7, "disagree": 0}, "on_each_pair's_order": {"agree": 21, "disagree": 0}}, "r²SCAN against r²SCAN+rVV10": {"on_each_member's_sign": {"agree": 7, "disagree": 0}, "on_each_pair's_order": {"agree": 21, "disagree": 0}, "mean_difference": 4.24, "mean_absolute_difference_as_percent_of_the_mean_size": 1.6, "mean_absolute_difference_in_changes_between_members_as_percent_of_their_mean_size": 8.0}, "PBEsol against r²SCAN+rVV10": {"on_each_member's_sign": {"agree": 7, "disagree": 0}, "on_each_pair's_order": {"agree": 21, "disagree": 0}, "mean_difference": -51.2, "mean_absolute_difference_as_percent_of_the_mean_size": 16.0, "mean_absolute_difference_in_changes_between_members_as_percent_of_their_mean_size": 11.0}, "LDA against r²SCAN+rVV10": {"on_each_member's_sign": {"agree": 7, "disagree": 0}, "on_each_pair's_order": {"agree": 21, "disagree": 0}, "mean_difference": -45.8, "mean_absolute_difference_as_percent_of_the_mean_size": 14.3, "mean_absolute_difference_in_changes_between_members_as_percent_of_their_mean_size": 10.9}, "HSE06 against r²SCAN+rVV10": {"on_each_member's_sign": {"agree": 7, "disagree": 0}, "on_each_pair's_order": {"agree": 21, "disagree": 0}, "mean_difference": -8.39, "mean_absolute_difference_as_percent_of_the_mean_size": 2.6, "mean_absolute_difference_in_changes_between_members_as_percent_of_their_mean_size": 14.7}}}, {"quantity": "the barrier on the lowest free path found, in meV per formula unit", "methods_and_checks": ["DFT, from structures that the learned potential PET-MAD proposed. Each semilocal functional has its own relaxations, and any other method is a single point on those of r²SCAN+rVV10. A barrier is its top over the starting state, so it leaves out the larger climb from any lower structure on the way. On a free path the rows of atoms needn't reverse in step, so its barrier depends on the cell's size. The main method is r²SCAN+rVV10. The other methods have only the saddle that is highest in the main one. Barriers have no measured values. The nearest checks against measurements follow, for r²SCAN+rVV10. The steepest slope of a uniform reversal's energy against its polarisation, in stress-free cells, against alloy films' coercive fields: 4.0 times as large on 9 values (mark 50%). This missed our marks. In clamped AlScN it's 6 times. Films switch by nuclei and moving walls. That slope's relative changes, against those of coercive fields: the changes are 39% off; 12 of 14 go the right way. This met our marks."], "members": [{"member": "in quasi-random arrangement 1", "r²SCAN+rVV10": 44.1, "r²SCAN": 40.4, "PBEsol": 44.5, "LDA": 46.3, "HSE06": 40.1}, {"member": "in quasi-random arrangement 2", "r²SCAN+rVV10": 43.3, "r²SCAN": 37.0, "PBEsol": 47.6, "LDA": 50.1, "HSE06": 37.9}, {"member": "in quasi-random arrangement 3", "r²SCAN+rVV10": 34.9, "r²SCAN": 28.0, "PBEsol": 37.7, "LDA": 41.2, "HSE06": 26.7}, {"member": "in quasi-random arrangement 4", "r²SCAN+rVV10": 35.9, "r²SCAN": 29.4, "PBEsol": 40.0, "LDA": 43.7, "HSE06": 28.8}, {"member": "filling adjacent basal planes in turn", "note": "Its own record lists a doubt. In r²SCAN and PBEsol no saddle was found near the free path's top, so it has no value there. In PET-MAD the free path passes through a structure 67 meV per formula unit below both polar states. The barrier that is given counts from the start, and the climb out of that structure is larger. The free path's top lies at 0.75 eV a cell in PET-MAD and 1.40 in r²SCAN+rVV10, where an atom has moved 0.21 Å from the path. So the search is a poor guide here, and it wasn't tested that this saddle still joins the two states.", "r²SCAN+rVV10": 29.3, "LDA": 29.9, "HSE06": 27.4}, {"member": "confined to every second basal plane", "r²SCAN+rVV10": 59.1, "r²SCAN": 56.7, "PBEsol": 55.0, "LDA": 57.5, "HSE06": 55.8}, {"member": "filling whole columns along c", "r²SCAN+rVV10": 85.3, "r²SCAN": 80.9, "PBEsol": 81.8, "LDA": 86.2, "HSE06": 80.0}], "agreement": {"margin": 2.0, "all methods": {"on_each_member's_sign": {"agree": 7, "disagree": 0}, "on_each_pair's_order": {"agree": 17, "disagree": 1, "too_close_to_tell": 3}}, "LDA against r²SCAN+rVV10": {"on_each_member's_sign": {"agree": 7, "disagree": 0}, "on_each_pair's_order": {"agree": 19, "disagree": 0, "too_close_to_tell": 2}, "mean_difference": 3.29, "mean_absolute_difference_as_percent_of_the_mean_size": 7.9, "mean_absolute_difference_in_changes_between_members_as_percent_of_their_mean_size": 20.5}, "HSE06 against r²SCAN+rVV10": {"on_each_member's_sign": {"agree": 7, "disagree": 0}, "on_each_pair's_order": {"agree": 17, "disagree": 0, "too_close_to_tell": 4}, "mean_difference": -5.03, "mean_absolute_difference_as_percent_of_the_mean_size": 10.6, "mean_absolute_difference_in_changes_between_members_as_percent_of_their_mean_size": 12.4}, "r²SCAN against r²SCAN+rVV10": {"on_each_member's_sign": {"agree": 6, "disagree": 0}, "on_each_pair's_order": {"agree": 13, "disagree": 0, "too_close_to_tell": 2}, "mean_difference": -5.03, "mean_absolute_difference_as_percent_of_the_mean_size": 10.0, "mean_absolute_difference_in_changes_between_members_as_percent_of_their_mean_size": 10.2}, "PBEsol against r²SCAN+rVV10": {"on_each_member's_sign": {"agree": 6, "disagree": 0}, "on_each_pair's_order": {"agree": 13, "disagree": 0, "too_close_to_tell": 2}, "mean_difference": 0.667, "mean_absolute_difference_as_percent_of_the_mean_size": 6.3, "mean_absolute_difference_in_changes_between_members_as_percent_of_their_mean_size": 20.8}}}, {"quantity": "the polarisation that reverses by the layered hexagonal structure, in μC/cm²", "methods_and_checks": ["DFT, from structures that the learned potential PET-MAD proposed. Each semilocal functional has its own relaxations, and any other method is a single point on those of r²SCAN+rVV10. The nearest checks against measurements follow, for r²SCAN+rVV10. The polarisation, against the remanent one of AlScN, AlBN, AlYN, AlGdN, GaScN and ZnMgO films: 7% off on 15 values (mark 10%); the changes are 37% off; 6 of 6 go the right way. This met our marks."], "members": [{"member": "in quasi-random arrangement 1", "r²SCAN+rVV10": 122.3, "r²SCAN": 121.9, "PBEsol": 121.1, "LDA": 123.1}, {"member": "in quasi-random arrangement 2", "r²SCAN+rVV10": 121.3, "r²SCAN": 120.9, "PBEsol": 120.1, "LDA": 122.2}, {"member": "in quasi-random arrangement 3", "r²SCAN+rVV10": 121.1, "r²SCAN": 120.7, "PBEsol": 120.0, "LDA": 122.1}, {"member": "in quasi-random arrangement 4", "r²SCAN+rVV10": 120.2, "r²SCAN": 119.9, "PBEsol": 119.0, "LDA": 120.9}, {"member": "filling adjacent basal planes in turn", "r²SCAN+rVV10": 121.1, "r²SCAN": 120.7, "PBEsol": 119.8, "LDA": 121.8}, {"member": "confined to every second basal plane", "r²SCAN+rVV10": 122.2, "r²SCAN": 121.7, "PBEsol": 120.8, "LDA": 122.9}, {"member": "filling whole columns along c", "r²SCAN+rVV10": 120.9, "r²SCAN": 120.4, "PBEsol": 120.0, "LDA": 122.1}], "agreement": {"margin": 0.3, "all methods": {"on_each_member's_sign": {"agree": 7, "disagree": 0}, "on_each_pair's_order": {"agree": 14, "disagree": 0, "too_close_to_tell": 7}}, "r²SCAN against r²SCAN+rVV10": {"on_each_member's_sign": {"agree": 7, "disagree": 0}, "on_each_pair's_order": {"agree": 15, "disagree": 0, "too_close_to_tell": 6}, "mean_difference": -0.414, "mean_absolute_difference_as_percent_of_the_mean_size": 0.3, "mean_absolute_difference_in_changes_between_members_as_percent_of_their_mean_size": 8.8}, "PBEsol against r²SCAN+rVV10": {"on_each_member's_sign": {"agree": 7, "disagree": 0}, "on_each_pair's_order": {"agree": 14, "disagree": 0, "too_close_to_tell": 7}, "mean_difference": -1.19, "mean_absolute_difference_as_percent_of_the_mean_size": 1.0, "mean_absolute_difference_in_changes_between_members_as_percent_of_their_mean_size": 20.9}, "LDA against r²SCAN+rVV10": {"on_each_member's_sign": {"agree": 7, "disagree": 0}, "on_each_pair's_order": {"agree": 14, "disagree": 0, "too_close_to_tell": 7}, "mean_difference": 0.857, "mean_absolute_difference_as_percent_of_the_mean_size": 0.7, "mean_absolute_difference_in_changes_between_members_as_percent_of_their_mean_size": 25.3}}}]}